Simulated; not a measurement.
{"property": "XPS core-level shifts at a defect", "host": "β-Ga₂O₃", "formula": "Ga2O3", "space_group": "C2/m", "defect": "an interstitial O next to an interstitial O", "symbol": "O_i–O_i(-2)", "charge": -2, "series": ["Core-level shifts of the host's atoms around native defects in β-Ga₂O₃"], "method": "Every value is calculated by DFT, and not measured, in the plane-wave PAW program VASP 6.6.1. The cell has 170 sites, on a lattice from r²SCAN in our DFT code, with one mean-value k-point, a cutoff of 410 eV, a finer grid for the density than usual and the PAW files Ga_d_GW and O. The start is the lowest state of this charge in an earlier search of many sites, shapes and spins, in r²SCAN and HSE06. Its relaxation is in the meta-GGA r²SCAN, as a closed shell. That state's bonds, charges and core levels are used to choose at most three atoms, within 5.5 Å of the defect. On that structure, r²SCAN, the screened hybrid HSE06 and the GGA PBEsol give each one's binding energy as the difference of two total energies (ΔSCF), without and with a whole core hole. Its electron leaves the cell, the valence electrons relax, and the atoms and the other core electrons are held. The hole has no spin, and there is no spin–orbit coupling. Such an energy holds a constant of the PAW file, so only its shift is given, from a reference in the same supercell. Our own code aligns each cell with the perfect one by its far atoms' core levels, and takes out the potential of a charged defect's images, as Kumagai and Oba's point charges (Phys. Rev. B 89, 195205) in the crystal's calculated static permittivity. Bader charges are from critic2, with the smooth valence density summed in the whole density's basins, so they can differ from all-electron ones. The warm-ups start from neutral atoms' density, which in a charged cell draws a harmless warning from VASP's mixer (BRMIX).", "definitions": "A positive shift is to a higher binding energy. It's that between two peaks of one sample, with one Fermi level, in the limit of few defects. A defect that moves the Fermi level also moves all the peaks together, which isn't counted. A charged defect's own potential is counted, with no screening by free carriers or by a nearby defect of the other sign. The initial-state part is from the Kohn–Sham core level in the ground state, and the screening part is the rest, which is negative where the electrons screen the hole better than at the reference. The final state is the one that an SCF with a closed shell reached, and there are no satellites, widths or intensities. Few atoms lie beside a dilute defect, so a shift doesn't show that its peak could be seen. A small v is a vacancy.", "lab_check": "This method missed its lab check, whose mark was a mean miss of 25%. On 36 shifts of a host's atom with one or two known bonds changed, r²SCAN's mean miss was 0.63 eV, or 56% of the measured shifts' mean size (59% in HSE06 and 52% in PBEsol). Of the 34 that were measured at 0.3 eV or more, it gave 33 the right sign and 1 almost no shift, but it gave the smaller shift of Si–H in silicon the wrong sign. All are lines of O, C, Si, Ge or As, so no metal's line was checked, and none was measured at a lone defect in a bulk crystal. They are of the same bond at a surface, at an interface or in a film, where its strain, screening and charge differ. Our shift was too large in 13 of the 14 where our defect was charged (mostly O–H), and too small in 15 of the 22 where it was neutral. On 6 shifts between two forms of a guest, mostly in heavily doped or implanted samples, r²SCAN's mean miss was 2.55 eV (89%), with every sign right. Most of that miss is from two shifts in SiO₂ between forms of opposite charge, which it made about 2.5 times too large.", "known_error": "In our tests in r²SCAN, a cell about twice as large moved 35 shifts at 16 charged defects by a mean 0.02 eV (1.5% of their mean size) and at most 0.08, and 12 shifts at 6 neutral ones by a mean 0.04 eV (6%) and at most 0.15, at a deep defect in silicon. A cutoff of 600 eV with harder PAW files for the light elements moved 20 shifts by a mean 0.01 eV (0.7%). Like atoms' core levels in the perfect cells differ by up to 0.04 eV, and mostly by under 0.01, so a shift of under 0.1 eV means little. Searching 61 defects again, with three times the random moves, found a lower state at 7 of their 183 stable charges (4%).", "lines": [{"line": "O 1s", "atom": "O1", "which": "part of the defect itself, on no site of O's own or sharing one", "neighbours_in_r²SCAN": "1 O at 1.43 Å and 2 Ga at 1.89 to 2.10 Å", "Bader_charge_in_r²SCAN_e": -0.7, "against": "the mean line of O's sites in the perfect crystal", "shift_eV": {"r²SCAN": 0.37, "HSE06": 0.44, "PBEsol": 0.4}, "agreement_between_methods": "The three methods agree on the sign. They span 0.07 eV, or 17% of their mean size.", "parts_in_r²SCAN_eV": {"initial_state": 0.31, "screening": 0.06}, "alignment_and_images_included_in_r²SCAN_eV": -0.46, "reference_sites_in_r²SCAN": [{"share": 0.33, "neighbours": "4 Ga at 1.87 to 2.08 Å", "Bader_charge_e": -1.31, "shift_from_the_mean_eV": 0.1}, {"share": 0.33, "neighbours": "3 Ga at 1.84 to 1.94 Å", "Bader_charge_e": -1.3, "shift_from_the_mean_eV": 0.12}, {"share": 0.33, "neighbours": "3 Ga at 1.84 to 1.94 Å", "Bader_charge_e": -1.3, "shift_from_the_mean_eV": -0.22}]}, {"line": "Ga 2p", "atom": "Ga3", "which": "the Ga whose bonds the defect changes most, or one of several such, which is on or near a site of its own, 1.9 Å from the nearest part of the defect", "neighbours_in_r²SCAN": "5 O at 1.86 to 1.97 Å", "Bader_charge_in_r²SCAN_e": 1.95, "against": "the line of Ga on the same kind of site in the perfect crystal", "shift_eV": {"r²SCAN": -0.98, "HSE06": -0.98, "PBEsol": -0.97}, "shift_from_the_mean_line_of_all_its_sites_eV": {"r²SCAN": -0.93, "HSE06": -0.93, "PBEsol": -0.9}, "agreement_between_methods": "The three methods agree on the sign. They span 0.01 eV, or 1% of their mean size.", "parts_in_r²SCAN_eV": {"initial_state": -0.95, "screening": -0.03}, "alignment_and_images_included_in_r²SCAN_eV": -0.45, "reference_sites_in_r²SCAN": [{"is_this_atom's": true, "share": 0.5, "neighbours": "4 O at 1.84 to 1.87 Å", "Bader_charge_e": 1.91, "shift_from_the_mean_eV": 0.04}, {"share": 0.5, "neighbours": "6 O at 1.94 to 2.08 Å", "Bader_charge_e": 2.0, "shift_from_the_mean_eV": -0.04}]}, {"line": "O 1s", "atom": "O8", "which": "of the O at and around the defect, the one with the largest initial-state shift, which is on or near a site of its own, 2.3 Å from the nearest part of the defect", "neighbours_in_r²SCAN": "4 Ga at 1.92 to 2.19 Å and 1 O at 2.25 Å", "Bader_charge_in_r²SCAN_e": -1.3, "against": "the line of O on the same kind of site in the perfect crystal", "shift_eV": {"r²SCAN": -1.25, "HSE06": -1.26, "PBEsol": -1.2}, "shift_from_the_mean_line_of_all_its_sites_eV": {"r²SCAN": -1.15, "HSE06": -1.16, "PBEsol": -1.09}, "agreement_between_methods": "The three methods agree on the sign. They span 0.06 eV, or 5% of their mean size.", "parts_in_r²SCAN_eV": {"initial_state": -1.21, "screening": -0.04}, "alignment_and_images_included_in_r²SCAN_eV": -0.44, "reference_sites_in_r²SCAN": [{"is_this_atom's": true, "share": 0.33, "neighbours": "4 Ga at 1.87 to 2.08 Å", "Bader_charge_e": -1.31, "shift_from_the_mean_eV": 0.1}, {"share": 0.33, "neighbours": "3 Ga at 1.84 to 1.94 Å", "Bader_charge_e": -1.3, "shift_from_the_mean_eV": 0.12}, {"share": 0.33, "neighbours": "3 Ga at 1.84 to 1.94 Å", "Bader_charge_e": -1.3, "shift_from_the_mean_eV": -0.22}]}], "structure_in_r²SCAN": {"shape": "One O lies between the sites, with 1 O at 1.43 Å and 2 Ga at 1.89 to 2.10 Å. One O lies between the sites, with 1 O at 1.43 Å and 2 Ga at 1.89 to 2.10 Å. Those two atoms are 1.43 Å apart. Of the host's other atoms, these have drawn together: O–Ga from 3.30 to 2.15 Å and O–Ga from 3.30 to 2.15 Å.", "largest_force_eV_per_Å": 0.03, "nearest_and_most_shifted_atoms": {"columns": "atom, x, y and z (Å from the defect's middle), Bader charge (e), and initial-state shift (eV; Ga 2p and O 1s) from its own site in the perfect crystal, or for one of the defect's own atoms from its reference", "rows": ["O1 -0.131 -0.079 -0.697 -0.70 +0.31", "O2 0.131 0.080 0.697 -0.70 +0.31", "Ga3 1.723 -0.789 1.231 +1.95 -0.95", "Ga4 -1.723 0.789 -1.229 +1.95 -0.95", "Ga5 1.508 0.704 -1.741 +2.00 -0.38", "Ga6 -1.508 -0.705 1.742 +2.00 -0.38", "O7 0.441 -0.845 2.725 -1.30 -1.21", "O8 -0.441 0.845 -2.726 -1.30 -1.21", "O9 2.087 -0.904 -0.639 -1.30 -1.15", "O10 -2.088 0.903 0.640 -1.30 -1.16", "Ga11 -1.607 -2.213 -1.139 +1.92 -0.56", "Ga12 1.608 2.215 1.139 +1.92 -0.56", "O13 1.202 2.288 -0.654 -1.30 -0.53", "O14 -1.202 -2.288 0.654 -1.30 -0.54", "O15 -2.686 -0.774 -1.532 -1.31 -0.73", "O16 2.686 0.775 1.532 -1.31 -0.73", "O17 3.484 0.866 -1.605 -1.29 -0.97", "O18 -3.485 -0.866 1.605 -1.29 -0.97", "O19 3.601 -2.462 -1.705 -1.30 -0.98", "O20 -3.602 2.463 1.705 -1.30 -0.98"]}, "primitive_cell_Å": ["0.0000 3.0398 0.0000", "-1.3888 0.0000 5.6410", "6.1283 -1.5199 0.0022"], "supercell_matrix": [[-2, -2, -1], [-4, 1, 0], [1, -1, -2]], "nearest_image_Å": 12.6}, "run_times": ["r²SCAN relaxation in VASP, with core levels and a triplet's single point (172 atoms): 3,356 s on 16 vCPUs (AMD EPYC).", "r²SCAN relaxation of the perfect cell in VASP, with core levels (170 atoms): 1,010 s on 16 vCPUs (AMD EPYC).", "r²SCAN single point in VASP, and its Bader charges in critic2, 2 runs (170 to 172 atoms): 614 to 771 s each on 16 vCPUs (AMD EPYC).", "r²SCAN single points without a core hole and with each, in VASP, from a semilocal warm-up, 3 runs (170 to 172 atoms): 1,488 to 2,180 s each on 16 vCPUs (AMD EPYC).", "HSE06 single point without a core hole, in VASP, from a semilocal warm-up, 2 runs (170 to 172 atoms): 2,408 to 3,663 s each on 16 vCPUs (AMD EPYC).", "HSE06 single point with a core hole, in VASP, from a semilocal warm-up, 8 runs (170 to 172 atoms): 2,048 to 3,600 s each on 16 vCPUs (AMD EPYC, Intel Xeon).", "PBEsol single points without a core hole and with each, in VASP, from a semilocal warm-up, 3 runs (170 to 172 atoms): 679 to 2,694 s each on 16 vCPUs (AMD EPYC).", "PBEsol single point without a core hole, in VASP, from a semilocal warm-up (170 atoms): 371 s on 16 vCPUs (AMD EPYC)."]}